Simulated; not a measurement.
{"step": "Ru(Cp)* + O* → Ru(cyclo[CCHCHCHCH])* + OH*", "abbreviations": {"Cp": "cyclopentadienyl, C5H5"}, "face": "Ru(10-11)", "about": "Part of a network of reactions for the thermal atomic layer deposition of Ru on itself. The slab was cut from the crystal at rev-vdW-DF2's lattice (a = 2.711, c = 4.276 Å), and is 6.5 Å thick, with its lowest 50% of atoms held. In rev-vdW-DF2 its surface energy is 10% above that of the lowest face that was tried, (0001). In rev-vdW-DF2's tests of this slab with Cl, CO and an adatom, a finer k-mesh than the energies' moved an energy of adsorption by up to 0.02 eV (1.0%), a wider cell (where the site was the same) by 0.008 eV (0.4%), and more held layers by 0.09 eV (4.8%), where the percentages are of those energies' mean size.", "method": "Plane-wave PAW DFT in our DFT code. rev-vdW-DF2 made the structures and vibrations, from starts that learned potentials proposed, and r²SCAN+rVV10, optB88-vdW and RPBE are single points on those structures. optB88-vdW is close kin to rev-vdW-DF2, so their agreement shows little, and RPBE has no dispersion, so it binds large fragments too weakly. A star marks what is adsorbed. Each fragment is alone in its cell on a clean face, where a film that grows is crowded and rough. Energies are electronic, with no zero-point energy unless they say so. The slab is Ru56, with its lowest 28 atoms held, in a cell of 0.93 nm² by 25 Å, with a dipole correction. Its k-mesh is 2×2 shifted for structures and 3×3 for energies, which are extrapolated from a Gaussian smearing of 0.2 eV. Each energy had a search for lower electronic states. rev-vdW-DF2's also tested for a magnet, and the other methods have spin only where it found one. Wavenumbers are with the slab held still, so by the reduced mass the stretch of a bond to one of its atoms is too low, by up to about half where that atom is much the lighter. Reactants and products are each at their lowest found, and apart, from runs that aren't among those timed here. Atoms count as bonded within 1.22 times the sum of their covalent radii plus 0.1 Å, and hollows of different stacking aren't told apart.", "search": "The learned potential PET-MAD began 18 scans and 40 guesses with the bonds half made, and refined the lowest, which it also tried at 24 other places. Another learned potential climbed from 32 copies of the lowest tops. DFT tried 4 of the lowest paths, and a lower one may exist. Moves between sites and conformers are taken to be faster than the step. One calculator jumped between all these structures, which is the likely cause of any warning on its trajectory's energy.", "known_errors": ["Against 15 barriers of small molecules on Ru, Rh, Ir and NiAl, derived from measurements (three are those of functionals that match molecular beams, one of them RPBE), the mean absolute error was 0.41 eV (46% of the mean size) in rev-vdW-DF2, 0.50 (55%) in r²SCAN+rVV10, 0.35 (39%) in optB88-vdW and 0.16 (18%) in RPBE. On average rev-vdW-DF2 put the 7 from the gas 0.56 eV (77%) too low, the 5 splittings on the surface 0.29 eV (31%) too low and the 3 recombinations 0.28 eV (22%) too high. In rev-vdW-DF2, 29 differences between them of over 0.2 eV (0.87 on average) were 58% off, and 86% had the right sign. So rev-vdW-DF2 missed our pass mark (0.2 eV and 25%, with differences under 50% off and 85% right in sign). RPBE met it. Trends between faces are barely tested. No measured case had a halogen, a precursor or a large ligand, or was on Mo or a silicide.", "In all 26 whole reactions that were checked against tabulated enthalpies (of metal halides, carbonyls and RuO₄), all four methods put the way from the gaseous precursor to the film too far uphill, by a mean 1.6 to 1.9 eV a molecule (47% to 57% of the mean size). Their spread doesn't show this error, and how it's shared among the steps is unknown.", "A random 162 steps were searched again on PET-MAD alone, about three times as hard and from another seed. In rev-vdW-DF2 its top was over 0.1 eV lower (about 14% of a typical barrier) in 24, and that much higher in 11. Only 10 of the lower ones were converged saddles that lead to the products, and those were at most 0.5 eV lower.", "As a test of the program alone, VASP made r²SCAN+rVV10 single points on the same structures for 1099 steps of smaller fragments without spin. Its barriers differed from our DFT code's by a mean 0.004 eV (0.6% of their mean size), and by at most 0.03."], "outcome": "The top is a saddle that was converged on DFT's forces, with a negative curvature along its mode. DFT relaxations from its two sides gave the structures before and after it. Those could stop at 0.05 eV/Å, so either may be a shelf and no true minimum.", "top_above_the_reactants_eV": {"rev-vdW-DF2": 1.59, "r²SCAN+rVV10": 1.58, "optB88-vdW": 1.69, "RPBE": 1.94, "range": "0.36 eV, 21% of their mean size (0.11 eV without RPBE)"}, "reaction_energy_eV": {"rev-vdW-DF2": 0.44, "r²SCAN+rVV10": 0.35, "optB88-vdW": 0.56, "RPBE": 1.13, "range": "0.78 eV, 126% of their mean size (0.21 eV without RPBE)", "signs": "agree"}, "rates": {"about": "By transition-state theory, at kT/h over the highest in free energy of the top and the two sides, with no tunnelling, diffusion or count of equivalent paths. Where two fragments meet, a constant is per site, and is to be multiplied by both coverages. The adsorbate's atoms vibrate harmonically on a rigid slab, with imaginary modes and those under 50 cm⁻¹ raised to that, which understates the entropy of what is loosely bound.", "°C": [200, 300, 400], "forward": {"rev-vdW-DF2_zero_point_change_to_the_top_eV": -0.18, "rev-vdW-DF2_prefactor_over_the_top_at_300_°C_per_s": "7.9e+11", "log10_rate_constant_per_s": {"rev-vdW-DF2": [-3.1, -0.4, 1.4], "r²SCAN+rVV10": [-3.1, -0.4, 1.5], "optB88-vdW": [-4.2, -1.4, 0.7], "RPBE": [-6.9, -3.6, -1.2], "range": [3.8, 3.2, 2.7], "range_without_RPBE": [1.1, 1.0, 0.8]}}, "backward": {"rev-vdW-DF2_zero_point_change_to_the_top_eV": -0.1, "rev-vdW-DF2_prefactor_over_the_top_at_300_°C_per_s": "5.6e+12", "log10_rate_constant_per_s": {"rev-vdW-DF2": [1.5, 3.5, 4.9], "r²SCAN+rVV10": [0.6, 2.8, 4.2], "optB88-vdW": [1.8, 3.7, 5.0], "RPBE": [5.1, 6.4, 7.4], "range": [4.5, 3.6, 3.2], "range_without_RPBE": [1.2, 0.9, 0.8]}}}, "in_rev-vdW-DF2": {"apart": {"Ru(Cp)*": "Ru to 4 Ru", "O*": "O to 3 Ru", "Ru(cyclo[CCHCHCHCH])*": "Ru to 4 Ru; C to 1 Ru (×5)", "OH*": "O to 3 Ru"}, "along_the_path": {"before": {"eV_against_the_top_on_the_structures_mesh": -1.67, "parting_C2–H3_Å": 1.09, "forming_H3–O12_Å": 2.97, "bonded": "Ru to 4 Ru; O to 3 Ru"}, "top": {"eV_against_the_top_on_the_structures_mesh": 0.0, "parting_C2–H3_Å": 1.47, "forming_H3–O12_Å": 1.17, "bonded": "Ru to 4 Ru; C to 1 Ru; O to 3 Ru"}, "after": {"eV_against_the_top_on_the_structures_mesh": -0.36, "parting_C2–H3_Å": 2.93, "forming_H3–O12_Å": 0.97, "bonded": "Ru to 4 Ru; C to 1 Ru; O to 3 Ru"}}, "at_the_top": {"bonds_to_the_slab_Å": {"Ru1–Ru(s)": [2.35, 2.59, 2.63, 2.67], "C2–Ru(s)": [2.29], "O12–Ru(s)": [2.06, 2.08, 2.38]}, "own_bonds_Å": {"Ru1–C2": 2.23, "Ru1–C4": 2.22, "C2–C4": 1.47, "Ru1–C6": 2.26, "C4–C6": 1.43, "Ru1–C8": 2.29, "C6–C8": 1.43, "Ru1–C10": 2.28, "C2–C10": 1.46, "C8–C10": 1.42, "H3–O12": 1.17}, "bader_charge_e": -0.75, "bader_charges_e": {"Ru1": 0.26, "C2": -0.34, "C4": -0.12, "C6": -0.1, "C8": -0.1, "C10": -0.1, "O12": -0.97}, "work_function_eV": {"clean": 5.2, "with_it": 4.36}, "d_band_centre_of_the_bonded_atoms_when_clean_eV": -1.38, "largest_move_of_a_slab_atom_Å": 0.13, "wavenumbers_cm-1": "1224i 73 111 118 149 158 174 285 294 311 338 431 503 548 606 776 788 800 806 844 865 959 1005 1031 1055 1073 1127 1181 1251 1314 1369 1372 3074 3094 3137 3149", "structure_Å": "Ru1 0.00 0.00 1.58; C2 1.32 1.72 2.12; H3 2.02 2.98 1.83; C4 0.00 1.89 2.74; H5 -0.68 2.72 2.55; C6 -0.23 0.83 3.67; H7 -1.13 0.69 4.27; C8 0.93 -0.01 3.67; H9 1.05 -0.92 4.26; C10 1.87 0.54 2.76; H11 2.86 0.12 2.57; O12 2.57 3.93 1.41; Ru(s) 1.37 1.49 -0.16; Ru(s) 1.43 -1.24 -0.24; Ru(s) -1.27 -1.29 0.10; Ru(s) -1.31 1.59 0.01; Ru(s) 1.40 4.21 -0.28; Ru(s) 3.60 5.57 0.03; Ru(s) 3.64 2.87 0.00"}}, "doubts": ["Some of these results are doubtful; see the notes after them."], "notes_on_the_results": {"doubts": ["Ru(cyclo[CCHCHCHCH])* has a ring that lies on the slab, and holds its Ru by only one carbon, so it's well on the way to splitting."]}, "run_times": ["a search for a fragment's poses with the learned potential PET-MAD (67 atoms): 665 s on 16 vCPUs (Intel Xeon).", "a search for a step's saddles with the learned potential PET-MAD (68 atoms): 1,044 s on 16 vCPUs (AMD EPYC).", "rev-vdW-DF2 search for a saddle and its ends in our DFT code, with the learned potential PET-MAD choosing the steps, 2 runs (68 atoms): 372 to 543 s each on 16 vCPUs (AMD EPYC).", "rev-vdW-DF2 relaxation of a slab in our DFT code (56 atoms): 27 s on 16 vCPUs (AMD EPYC).", "rev-vdW-DF2 single point on a slab in our DFT code, with a search for lower electronic states, 3 runs (56 to 68 atoms): 19 to 847 s each on 16 vCPUs (AMD EPYC, Intel Xeon).", "r²SCAN+rVV10 single point on a slab in our DFT code, with a search for lower electronic states, 2 runs (56 to 68 atoms): 107 to 137 s each on 16 vCPUs (AMD EPYC).", "optB88-vdW single point on a slab in our DFT code, with a search for lower electronic states, 2 runs (56 to 68 atoms): 45 to 68 s each on 16 vCPUs (AMD EPYC, Intel Xeon).", "RPBE single point on a slab in our DFT code, with a search for lower electronic states, 2 runs (56 to 68 atoms): 29 to 71 s each on 16 vCPUs (AMD EPYC, Intel Xeon).", "searches for saddles and their ends with a learned potential, and not DFT (68 atoms): 16 s on one shared H100.", "rev-vdW-DF2 force constants of an adsorbate by finite differences in our DFT code, 2 runs (68 atoms): 412 to 808 s each on 16 vCPUs (AMD EPYC, Intel Xeon)."]}